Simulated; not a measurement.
{"step": "Si3H8* → SiH3SiH2SiH2* + H*", "covered_by": "Br*, 8 in the cell, or 6.5 a nm²", "face": "tetragonal MoSi₂(112)", "about": "Part of a network of reactions for the thermal atomic layer deposition of MoSi2 on itself. The slab was cut from the crystal at rev-vdW-DF2's lattice (a = 3.215, c = 7.867 Å), and is 8.3 Å thick, with its lowest 57% of atoms held and Si outermost. In rev-vdW-DF2 it had the lowest surface energy of 19 endings of 9 low-index faces that aren't polar, each in its smallest cell, at chemical potentials midway between those of the film's equilibria with its two neighbouring solids. In rev-vdW-DF2's tests of this slab with Cl, CO and an adatom, a finer k-mesh than the energies' moved an energy of adsorption by up to 0.02 eV (1.8%), a wider cell (where the site was the same) by 0.03 eV (2.3%), and more held layers by 0.09 eV (7.4%), where the percentages are of those energies' mean size. Its outer atoms shift off their symmetric places, in patterns that lie within 0.02 eV a cell of one another. The film is taken to be this form of the crystal, though it may grow in another, or be amorphous.", "method": "Plane-wave PAW DFT in our DFT code. rev-vdW-DF2 made the structures and vibrations, from starts that learned potentials proposed, and r²SCAN+rVV10, optB88-vdW and RPBE are single points on those structures. optB88-vdW is close kin to rev-vdW-DF2, so their agreement shows little. RPBE has no dispersion, so it binds large fragments too weakly, to the slab and to each other. A star marks what is adsorbed. Energies are electronic, with no zero-point energy unless they say so. PET-MAD ran with D3 dispersion. The slab is Mo24Si60, with its lowest 48 atoms held, in a cell of 1.24 nm² by 27.5 Å, with a dipole correction. Its k-mesh is 2×2 shifted for structures and 3×3 for energies, which are extrapolated from a Gaussian smearing of 0.2 eV. Each energy had a search for lower electronic states. rev-vdW-DF2's also tested for a magnet, and the other methods have spin only where it found one. In a bond or a structure the slab's atoms are marked (s) and the layer's (l), and z is from the slab's highest atom under the layer alone. Atoms count as bonded within 1.22 times the sum of their covalent radii plus 0.1 Å, and hollows of different stacking aren't told apart. Wavenumbers are with the slab held still, so by the reduced mass the stretch of a bond to one of its atoms is too low, by up to about half where that atom is much the lighter. The layer is held still too, so the stretch of a heavy atom's bond to one of its light atoms can be several times too low. The layer's copies are spectators, and whatever the equation names is added to them. Every structure has that same count, which stay whole on the slab but are arranged anew, and its energy is taken against the layer alone, as its own search arranged it, which needn't be the lowest way. What is added can squeeze the spectators into the rest of a small cell, which can cost more than on a wide face at this coverage. Only a metal atom that is added, bare or in a complex, may bond to spectators, and not if one of its ligands is their like. Any other bond to one counts as another species, and so as another step. Whether such a layer would form, or last at a process's temperature, isn't tested here. Each reactant and product is at its lowest found, in a cell of its own with the whole layer. But Si3H8* was sought by landing the free molecule, so a lower form may lie behind a barrier. A path may pass through such a form, and the values still count from the given one.", "the_layer_alone_in_rev-vdW-DF2": {"copies_by_their_bonds": {"Br to 1 Si": 6, "Br to 1 Mo and 1 Si": 2}, "it_rebuilds_the_face": "It moves atoms of the slab by up to about 0.9 Å."}, "search": "The learned potential PET-MAD began 18 scans and 40 guesses with the bonds half made, tried tops in 112 further arrangements of the spectators, and refined the lowest. DFT tried 2 of its lowest paths, and a lower one may exist. Moves between sites, of the spectators too, are taken to be faster than the step.", "known_errors": ["Against 15 barriers of small molecules on Ru, Rh, Ir and NiAl, derived from measurements (three are those of functionals that match molecular beams, one of them RPBE), the mean absolute error was 0.41 eV (46% of the mean size) in rev-vdW-DF2, 0.50 (55%) in r²SCAN+rVV10, 0.35 (39%) in optB88-vdW and 0.16 (18%) in RPBE. On average rev-vdW-DF2 put the 7 from the gas 0.56 eV (77%) too low, the 5 splittings on the surface 0.29 eV (31%) too low and the 3 recombinations 0.28 eV (22%) too high. In rev-vdW-DF2, 29 differences between them of over 0.2 eV (0.87 on average) were 58% off, and 86% had the right sign. So rev-vdW-DF2 missed our pass mark (0.2 eV and 25%, with differences under 50% off and 85% right in sign). RPBE met it. Trends between faces are barely tested. No measured case had a halogen, a precursor or a large ligand, or was on Mo or a silicide.", "That check is of clean faces. Among spectators only two values were checked, water's binding among O on Ru and CO's barrier to burning among O on Rh (with 0.44 of a layer, against the measured 0.5), and the mean absolute error was 0.18 eV (20% of the mean size) in rev-vdW-DF2, 0.33 (37%) in r²SCAN+rVV10, 0.18 (21%) in optB88-vdW and 0.27 (30%) in RPBE. These are too few for a pass.", "A lower arrangement may exist. A fragment that is no step's reactant has seldom had such a start.", "Of 161 random states and tops on covered faces, a search twice as long from another seed found one lower by over 0.1 eV for 29 (18%), by 1.12 eV at most, and only a higher one for 25. It found one for 1 of the 2 that had none.", "In 14 random cases with no spin in the narrower cells, VASP's r²SCAN+rVV10 gave the saddles' heights over their two ends within 0.008 eV of this program's on average (1.0% of their mean size), and 0.04 eV at worst."], "outcome": "The top is a saddle that was converged on DFT's forces, with a negative curvature along its mode. DFT relaxations from its two sides gave the structures before and after it. Those could stop at 0.05 eV/Å, so either may be a shelf and no true minimum.", "top_above_the_reactants_eV": {"covered": {"rev-vdW-DF2": 1.11, "r²SCAN+rVV10": 1.07, "optB88-vdW": 1.17, "RPBE": 1.79, "range": "0.72 eV, 56% of their mean size (0.10 eV without RPBE)"}, "clean": {"rev-vdW-DF2": 0.3, "r²SCAN+rVV10": 0.32, "optB88-vdW": 0.39, "RPBE": 0.46}}, "top_above_the_free_molecule_eV": {"covered": {"r²SCAN+rVV10": 0.61, "optB88-vdW": 0.57, "RPBE": 2.11, "signs": "agree"}, "clean": {"rev-vdW-DF2": -0.24, "r²SCAN+rVV10": -0.21, "optB88-vdW": -0.25, "RPBE": 0.74}}, "top_above_the_products_eV": {"covered": {"rev-vdW-DF2": 1.15, "r²SCAN+rVV10": 1.19, "optB88-vdW": 1.1, "RPBE": 1.09, "range": "0.10 eV, 9% of their mean size (0.09 eV without RPBE)"}, "clean": {"rev-vdW-DF2": 1.46, "r²SCAN+rVV10": 1.65, "optB88-vdW": 1.53, "RPBE": 1.6}}, "reaction_energy_eV": {"covered": {"rev-vdW-DF2": -0.03, "r²SCAN+rVV10": -0.13, "optB88-vdW": 0.07, "RPBE": 0.7, "range": "0.83 eV, 357% of their mean size (0.20 eV without RPBE)", "signs": "differ"}, "clean": {"rev-vdW-DF2": -1.16, "r²SCAN+rVV10": -1.33, "optB88-vdW": -1.14, "RPBE": -1.14}}, "rise_of_the_top_from_the_clean_face_eV": {"r²SCAN+rVV10": 0.82, "optB88-vdW": 0.82, "RPBE": 1.37, "signs": "agree"}, "rates": {"about": "By transition-state theory, at kT/h over the highest in free energy of the top and the two sides, with no tunnelling, diffusion or count of equivalent paths. Where two fragments meet, a constant is per site, and is to be multiplied by both coverages. The adsorbate's atoms vibrate harmonically on a rigid slab, with imaginary modes and those under 50 cm⁻¹ raised to that, which understates the entropy of what is loosely bound. They leave out the layer's own vibrations and the entropy of its arrangements.", "°C": [200, 300, 400], "forward": {"rev-vdW-DF2_zero_point_change_to_the_top_eV": -0.07, "rev-vdW-DF2_prefactor_over_the_top_at_300_°C_per_s": "2.6e+11", "log10_rate_constant_per_s": {"rev-vdW-DF2": [0.4, 2.3, 3.7], "r²SCAN+rVV10": [0.8, 2.7, 4.0], "optB88-vdW": [-0.2, 1.8, 3.2], "RPBE": [-6.9, -3.7, -1.4], "range": [7.7, 6.4, 5.4], "range_without_RPBE": [1.0, 0.9, 0.8]}}, "backward": {"rev-vdW-DF2_zero_point_change_to_the_top_eV": -0.04, "rev-vdW-DF2_prefactor_over_the_top_at_300_°C_per_s": "2.7e+12", "log10_rate_constant_per_s": {"rev-vdW-DF2": [0.6, 2.7, 4.2], "r²SCAN+rVV10": [0.1, 2.3, 3.8], "optB88-vdW": [1.1, 3.1, 4.5], "RPBE": [1.2, 3.2, 4.6], "range": [1.1, 0.9, 0.8], "range_without_RPBE": [1.0, 0.8, 0.7]}}, "from_the_gas": {"about": "Of an ideal gas that is trapped at every collision, and then either leaves or takes this step, on 15 sites a nm². It assumes a free way to where the path begins, which may be a ready hole in the layer, so the real chance may be orders of magnitude lower.", "collisions_per_site_and_s_at_10_Pa": [8400.0, 7600.0, 7000.0], "log10_chance_per_collision_if_the_way_in_is_free": {"rev-vdW-DF2": [-12.1, -10.8, -9.8], "r²SCAN+rVV10": [-11.4, -10.2, -9.3], "optB88-vdW": [-11.0, -9.8, -9.0], "RPBE": [-27.4, -23.4, -20.6], "range": [16.4, 13.6, 11.6], "range_without_RPBE": [1.1, 1.0, 0.8]}}}, "in_rev-vdW-DF2": {"apart": {"Si3H8*": "it lies clear of the slab", "H*": "H to 1 Mo", "SiH3SiH2SiH2*": "Si to 1 Si"}, "along_the_path": {"before": {"eV_against_the_top_on_the_structures_mesh": -0.74, "parting_Si8–H11_Å": 1.55, "bonded": "no bond to the slab"}, "top": {"eV_against_the_top_on_the_structures_mesh": 0.0, "parting_Si8–H11_Å": 1.81, "bonded": "Si to 1 Si; H to 1 Si"}, "after": {"eV_against_the_top_on_the_structures_mesh": -0.69, "parting_Si8–H11_Å": 2.99, "bonded": "Si to 1 Si; H to 1 Si"}}, "at_the_top": {"bonds_to_the_slab_Å": {"Si8–Si(s)": [2.61], "H11–Si(s)": [1.73]}, "own_bonds_Å": {"Si1–H2": 1.49, "Si1–H3": 1.49, "Si1–H4": 1.5, "Si1–Si5": 2.35, "Si5–H6": 1.49, "Si5–H7": 1.5, "Si5–Si8": 2.34, "Si8–H9": 1.5, "Si8–H10": 1.5, "Si8–H11": 1.81}, "bader_charge_e": -0.17, "bader_charges_e": {"Si1": 2.01, "Si5": 1.4, "Si8": 1.38}, "work_function_eV": {"the_layer_alone": 5.46, "with_it": 5.02}, "wavenumbers_cm-1": "672i 29 59 69 101 120 149 189 200 368 399 422 436 485 494 548 612 650 699 757 843 867 901 909 917 1215 2091 2110 2123 2141 2156 2165 2184", "to_the_nearest_spectators_Å": ["H10–Br(l) 2.89", "H6–Br(l) 3.26", "Si8–Br(l) 3.42"], "structure_Å": "Si1 0.00 0.00 4.53; H2 -0.65 0.49 3.28; H3 0.86 1.08 5.10; H4 -1.06 -0.35 5.52; Si5 1.20 -1.98 4.08; H6 2.64 -1.85 3.73; H7 1.08 -2.91 5.26; Si8 -0.10 -3.09 2.48; H9 -0.14 -4.56 2.76; H10 -1.50 -2.59 2.63; H11 0.62 -3.62 0.90; Si(s) -0.23 -2.44 -0.04; Br(l) -3.98 -1.10 2.74; Br(l) 5.48 -2.50 2.25; Br(l) -2.83 -4.68 1.19"}}, "notes": ["The two faces' tops are bound in unlike ways, so their difference includes a change of path.", "In RPBE the reactant lies above the free molecule at this structure, so barriers and rates from that state mean little there."], "notes_on_the_results": {"doubts": ["Si3H8*, with the layer, moves an atom of the slab by about 0.91 Å, so it doesn't simply lie on the face as that was cut.", "H*, with the layer, moves an atom of the slab by about 0.88 Å, so it doesn't simply lie on the face as that was cut.", "SiH3SiH2SiH2*, with the layer, moves an atom of the slab by about 1.08 Å, so it doesn't simply lie on the face as that was cut.", "The top, with the layer, moves an atom of the slab by about 1.48 Å, so it doesn't simply lie on the face as that was cut."]}, "run_times": ["a search for a fragment's layers with the learned potential PET-MAD (102 atoms): 2,178 s on 16 vCPUs (AMD EPYC).", "anneals by molecular dynamics, and relaxations with a learned potential, and not DFT (92 atoms): 84 s on one shared H100.", "relaxations with a learned potential, and not DFT (92 atoms): 2 s on one shared H100.", "rev-vdW-DF2 relaxation of a slab in our DFT code, 5 runs (92 atoms): 44 to 86 s each on 16 vCPUs (AMD EPYC).", "rev-vdW-DF2 single point on a slab in our DFT code, with a search for lower electronic states, 4 runs (92 to 103 atoms): 41 to 461 s each on 16 vCPUs (AMD EPYC, Intel Xeon).", "a search for a fragment's poses with the learned potential PET-MAD (95 atoms): 628 s on 16 vCPUs (AMD EPYC).", "a search for a step's saddles with the learned potential PET-MAD, 2 runs (95 to 103 atoms): 1,623 to 1,889 s each on 16 vCPUs (AMD EPYC).", "a search for a fragment's poses among spectators with the learned potential PET-MAD (103 atoms): 788 s on 16 vCPUs (AMD EPYC).", "rev-vdW-DF2 search for a saddle and its ends in our DFT code, with the learned potential PET-MAD choosing the steps (103 atoms): 930 s on 16 vCPUs (Intel Xeon).", "r²SCAN+rVV10 single point on a slab in our DFT code, with a search for lower electronic states, 2 runs (92 to 103 atoms): 133 to 412 s each on 16 vCPUs (AMD EPYC, Intel Xeon).", "optB88-vdW single point on a slab in our DFT code, with a search for lower electronic states, 2 runs (92 to 103 atoms): 42 to 49 s each on 16 vCPUs (AMD EPYC).", "RPBE single point on a slab in our DFT code, with a search for lower electronic states, 2 runs (92 to 103 atoms): 29 to 52 s each on 16 vCPUs (AMD EPYC, Intel Xeon).", "rev-vdW-DF2 force constants of an adsorbate by finite differences in our DFT code, 2 runs (103 atoms): 603 to 1,026 s each on 16 vCPUs (AMD EPYC, Intel Xeon)."]}